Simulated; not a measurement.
{"formula": "YbNi3", "space_group": "R-3m", "property": "magnetic ground state among collinear orders", "method": {"name": "r²SCAN", "program": "dft", "known_error": "On compounds of Ce, Yb and the actinides in our tests, it told rightly whether a magnet has a net moment or is an antiferromagnet in 29 of 41, and gave moments to 30 of 43 that have no magnetic order. Its competing phases and elements may have used any of our builds. Put on one zero, their energies agreed within 0.13 meV per atom in nine of ten, but about one magnetic run in fifty ended in another state."}, "notes": ["The moments are spins alone, and a site's is that within a sphere whose radius is about 0.4 of its atom's shortest bond.", "A label such as Yb1 counts that element's sites, in the structure's order.", "The values with spin–orbit coupling rest on a further run, with no atom moved and the spins started along c. All the others leave it out.", "Moments that are too large can reverse the polarisation's sign, as they do in iron.", "r²SCAN binds trivalent Yb too weakly, by about 0.6 eV for each Yb atom beyond its usual error, and divalent YbCl₂ by 0.4, in our tests against measurement. It also puts Yb's filled 4f levels too high, which narrows the gap of a compound of divalent Yb or closes it.", "In our tests r²SCAN made most magnetic metals' net moments too large, a few by over half. A weak moment can be several times too large, and even a large one may not be real."], "caution": "Some of these results are doubtful; see the notes after them.", "values": {"magnetic_order": "ferromagnetic", "kind_of_order_is_decided_in_this_method": false, "net_moment_μB_per_formula_unit": 1.34, "magnetisation_T": 0.28, "site_moments_μB": {"Yb1": 0.4, "Yb2": 0.35, "Ni1": 0.25, "Ni2": 0.46, "Ni3": 0.4}, "spin_polarisation_at_fermi_level_percent": -73, "with_spin_orbit": {"sizes_of_spin_moments_μB": {"Yb": 0.25, "Ni": {"from": 0.25, "to": 0.48}}, "net_spin_moment_μB_per_formula_unit": 1.29}, "without_it_on_the_same_k_points": {"sizes_of_spin_moments_μB": {"Yb": 0.37, "Ni": {"from": 0.25, "to": 0.49}}, "net_spin_moment_μB_per_formula_unit": 1.42}, "list_of_orders": [{"order": "parallel spins", "energy_meV_per_magnetic_atom": -3.0}, {"order": "spins opposed in all of the Yb2–Yb2 pairs at 3.10 Å, half of the Yb1–Yb2 pairs at 3.36 Å and none of the Ni2–Yb1 pairs at 2.83 Å", "energy_meV_per_magnetic_atom": -1.8}, {"order": "spins opposed in none of the Yb2–Yb2 pairs at 3.10 Å, all of the Yb1–Yb2 pairs at 3.36 Å and none of the Ni2–Yb1 pairs at 2.83 Å", "energy_meV_per_magnetic_atom": -1.6}, {"order": "Ni opposed to Yb (spins opposed in none of the Yb2–Yb2 pairs at 3.10 Å, none of the Yb1–Yb2 pairs at 3.36 Å and all of the Ni2–Yb1 pairs at 2.83 Å)", "energy_meV_per_magnetic_atom": 0.0}]}, "measured": ["Measured: saturation moment per atom 0.5 μB.", "Measured: saturation moment per atom 0.5 μB (probably not fully saturated)."], "structure": {"cell": {"a": 4.902, "c": 23.964}, "sites": [["Yb", "3a", 0, 0, 0], ["Yb", "6c", 0, 0, 0.1402], ["Ni", "3b", 0, 0, 0.5], ["Ni", "6c", 0, 0, 0.3329], ["Ni", "18h", 0.1667, 0.8333, 0.4145]], "relaxed_in": "r²SCAN", "starting_structure": "a calculated one from the Materials Project"}, "ground_state": {"method": "r²SCAN", "program": "dft", "energy_above_hull_meV_per_atom": 0}, "notes_on_the_results": {"notes": ["By their coarse meshes of k-points, the list's energies can be several meV off.", "The polarisation is averaged over about 0.1 eV, and is negative since it favours the minority spin.", "The magnetic order is undecided, since the lowest states are too close to rank with confidence. One of them has a net moment of 0.8 μB per formula unit, and the values are for another.", "This is the lowest state found from 88 collinear starts. The list's distances and energies, per Yb or Ni atom, are from rougher runs with fewer k-points, on the structure relaxed from parallel spins. The differences below zero are too small for those runs to tell, and the lowest had no final run. The list leaves out further states, from −1.3 up.", "Spin–orbit coupling takes the ground state's density of states at the Fermi level from 1.64 to 2.25 per eV per atom. So large a change may come from a sharp peak, and is then unreliable."]}}